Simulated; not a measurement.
{"formula": "KIO4", "space_group": "I4_1/a", "property": "relaxed structure and ground state", "method": {"name": "revPBE+D3", "program": "dft", "in_general": "The crystal is relaxed with density functional theory in a plane-wave PAW code, using revPBE+D3, with spin. That is revPBE, a GGA functional, with the D3(BJ) correction for dispersion forces. DFT starts from a learned potential's guess (PET-MAD or PET-OMat) where that lies near the starting structure, and from the starting structure too where the guess goes far. A few collinear magnetic orders are tried wherever a moment survives, and the relaxation keeps the starting symmetry unless such an order lowers it. All this is at 0 K, for perfectly ordered crystals, without zero-point energy, spin–orbit coupling or a Hubbard U."}, "structure": {"origin_choice": 2, "cell": {"a": 5.814, "c": 12.831}, "sites": [["K", "4a", 0, 0.25, 0.125], ["I", "4b", 0, 0.25, 0.625], ["O", "16f", 0.1291, 0.0285, 0.7033]], "relaxed_in": "revPBE+D3", "starting_structure": "a calculated one from the Materials Project", "before_relaxation": {"space_group": "I4_1/a", "origin_choice": 2, "cell": {"a": 5.732, "c": 12.448}, "sites": [["K", "4a", 0, 0.25, 0.125], ["I", "4b", 0, 0.25, 0.625], ["O", "16f", 0.1337, 0.0309, 0.7048]]}}, "values": {"volume_Å3_per_atom": 18.07, "density_g_per_cm3": 3.52, "formation_energy_eV_per_atom": -0.702, "band_gap_eV": 2.47, "least_direct_gap_eV": 2.5, "magnetic_order": "none"}, "notes_on_the_results": {"notes": ["Relaxed KIO₄: space group I4_1/a, 12 atoms in the primitive cell, 18.07 Å³ per atom, 3.52 g/cm³", "Neighbours: K has 8 O (4 at 2.84 and 4 at 2.88 Å) [KO₈ triangular dodecahedron]. I has 4 O at 1.80 Å [IO₄ tetrahedron]. O has 1 I at 1.80 Å and 2 K at 2.84 and 2.88 Å.", "Formation energy: −0.702 eV per atom, from bcc K (space group Im-3m), solid I₂ (space group Cmce) and O₂ molecules.", "Magnetism: no moments survive from a start with parallel spins.", "Band gap (revPBE+D3): 2.47 eV, indirect, from a point near k = (0.16, 0.2, 0) to Γ. At their nearest, the two edges' k-points lie 0.27 Å⁻¹ apart. The least direct gap is 2.50 eV, at Γ. Here k is in the reciprocal axes of the conventional cell."]}, "run_times": {"this_calculation": ["revPBE+D3 single point, 2 runs (12 atoms): 6 s (200 k-points) and 16 s (4×4×4 k-mesh, spin-polarised) on 4 vCPUs (Intel Xeon).", "revPBE+D3 relaxation (12 atoms, 4×4×4 k-mesh, 7 steps): 31 s on 4 vCPUs (Intel Xeon).", "revPBE+D3 single point with band energies, 2 runs (12 atoms, 4×4×4 k-mesh): 5 s (bands at 13 k-points) and 9 s (bands at 63 k-points) on 4 vCPUs (Intel Xeon).", "s-dftd3, D3 dispersion energies at several volumes (12 atoms): 1 s on 4 vCPUs (AMD EPYC).", "Together these used 4.5 vCPU-minutes."]}}